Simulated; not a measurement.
{"formula": "MgCuSi", "space_group": "P4/nmm", "property": "electric field gradients and quadrupole couplings", "method": {"name": "r²SCAN", "program": "dft", "known_error": "In our tests on 74 crystals, 83 quadrupole couplings of various elements lay typically 10% from the measured ones, and within 25% four times in five, though small ones can be far off."}, "notes": ["The gradients are for atoms at rest. Vzz is the tensor's principal value of largest size. A coupling is the size of eQVzz/h, for the isotope's tabulated quadrupole moment Q (Stone, IAEA, INDC(NDS)-0833, 2021)."], "caution": "Some of these results are doubtful; see the notes after them.", "values": {"sites": {"Mg": {"Vzz_1e21_V_per_m2": -0.86, "asymmetry": 0.0, "isotope": "25Mg", "quadrupole_coupling_size_MHz": 4.15, "highest_NQR_line_MHz": 1.24}, "Cu": {"Vzz_1e21_V_per_m2": 0.32, "asymmetry": 0.0, "Vzz_axis": "along c", "isotope": "63Cu", "quadrupole_coupling_size_MHz": 1.69, "highest_NQR_line_MHz": 0.847}, "Si": {"Vzz_1e21_V_per_m2": -1.35, "asymmetry": 0.0}}}, "structure": {"origin_choice": 2, "cell": {"a": 3.904, "c": 6.167}, "sites": [["Mg", "2c", 0.25, 0.25, 0.3294], ["Cu", "2a", 0.75, 0.25, 0], ["Si", "2c", 0.25, 0.25, 0.7692]], "relaxed_in": "r²SCAN", "starting_structure": "a calculated one from the Alexandria database"}, "ground_state": {"method": "r²SCAN", "program": "dft", "energy_above_hull_meV_per_atom": 38, "magnetic_order": "none"}, "notes_on_the_results": {"notes": ["At Cu, a coarser mesh of k-points changes the gradient by 7%.", "By Löwdin's projections, Cu's d orbitals hold 9.72 electrons, and dxy + dx²−y² − (dxz + dyz)/2 − dz² is +0.02, with z along the axis of Vzz. These counts move charge from anions to cations, so they compare only between sites with like neighbours, and to about 0.03 electron. A positive imbalance makes Vzz more positive, but uneven p orbitals, which aren't counted, often outweigh it.", "At Mg and Si, a coarser mesh of k-points may change the gradient by up to a quarter, or by 0.04 × 10²¹ V/m² where it is small."]}, "run_times": {"this_property": ["r²SCAN single point with electric field gradients (6 atoms, 4,050 k-points): 7 s on 16 vCPUs (AMD EPYC).", "r²SCAN single point with electric field gradients (6 atoms, 2,016 k-points): 16 s on 4 vCPUs (AMD EPYC).", "r²SCAN single point (6 atoms, 968 k-points): 10 s on 4 vCPUs (AMD EPYC).", "Together these used 3.6 vCPU-minutes."]}}